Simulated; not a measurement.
{"formula": "BaV2O6", "space_group": "C222", "property": "surface energy and band edges", "of": {"face": "(1 1 1)", "terminations": ["O, with half a plane of O at 0.95 Å and O at 1.22 Å beneath it as cut", "half a plane of O, with O at 0.61 Å and Ba at 1.05 Å beneath it as cut"]}, "method": {"name": "r²SCAN on a slab", "program": "dft"}, "notes": ["The cut isn't flat, but goes round some atoms.", "The cut breaks 12.4 Ba–O (2.74 to 3.30 Å) and 1.2 V–O (1.76 Å) bonds per nm², for the two new faces together.", "The slab's two sides differ, so its energy and stress are their means, and any pair of numbers is in the order of the terminations.", "The slab is bare and stoichiometric. A learned potential (PET-OMat) chose its cut.", "The remaining notes are on the crystal's structure and ground state.", "In our tests on thirteen oxides of pentavalent V, the gap in r²SCAN was from 13% narrower than the measured one to 30% wider, and more often wider."], "caution": "Some of these results are doubtful; see the notes after them.", "values": {"mean_surface_energy_J_per_m2": null, "ionisation_energy_eV": null, "electron_affinity_eV": null}, "structure": {"cell": {"a": 8.479, "b": 12.665, "c": 7.929}, "sites": [["Ba", "2a", 0, 0, 0], ["Ba", "4h", 0, 0.1638, 0.5], ["V", "4k", 0.25, 0.25, 0.9345], ["V", "8l", 0.176, 0.4265, 0.2599], ["O", "4j", 0, 0.5, 0.2469], ["O", "8l", 0.094, 0.2257, 0.8178], ["O", "8l", 0.1671, 0.0009, 0.7005], ["O", "8l", 0.1686, 0.3401, 0.4122], ["O", "8l", 0.2242, 0.3668, 0.0613]], "relaxed_in": "r²SCAN", "starting_structure": "a calculated one from the Materials Project", "slab": {"atoms": 81, "thickness_A": 15.8, "surface_cell": {"a": 7.62, "b": 11.0, "gamma": 74.7}}}, "ground_state": {"method": "r²SCAN", "program": "dft", "energy_above_hull_meV_per_atom": 0, "magnetic_order": "none"}, "notes_on_the_results": {"notes": ["As cut, the slab has an electric field inside, from a polar cut or from charge that passes between its sides, and it wasn't relaxed. Another termination of this face needn't have one. Such a field tilts a slab's levels, and makes its energy depend on its thickness. So its figures are unreliable, and none is given as a value.", "The remaining notes are on the crystal's structure and ground state.", "Only estimates put some other structures of this formula higher, so one may still be lower. They rest partly on a stored DFT result in the DFT code's r²SCAN+rVV10, shifted by a fit to the scale of the DFT code's r²SCAN, and partly on a structure that a learned potential relaxed, and DFT didn't."], "on_the_method": {"known_error": "None applies, since it gives no value."}}, "run_times": {"this_property": ["The learned potential PET-OMat, first guess at the structure, which DFT may not use (27 atoms): 12 s on 4 vCPUs (AMD EPYC).", "The learned potential PET-OMat, screening and relaxations of candidate slabs, 5 runs (at most 128 atoms): from 6.1 min (1 face) to 18 min (12 faces) on 16 vCPUs (AMD EPYC), summing to 48 min.", "r²SCAN single point, 13 runs: from 32 s (54 atoms, 9 k-points, cell with vacuum) to 33 min (81 atoms, 56 k-points, cell with vacuum) on 16 vCPUs, summing to 2.2 h.", "r²SCAN single point, 5 runs (27 atoms): from 39 s (30 k-points) to 51 s (48 k-points) on 4 vCPUs (Intel Xeon), summing to 3.9 min.", "r²SCAN single point (162 atoms, 28 k-points, cell with vacuum): 39 min on 32 vCPUs (AMD EPYC).", "r²SCAN relaxation in a fixed cell, 2 runs (9 k-points, cell with vacuum): 4.2 min (54 atoms, 6 steps) and 10 min (81 atoms, 14 steps) on 16 vCPUs.", "r²SCAN single point with band energies (81 atoms, 9 k-points, bands at 13 k-points, cell with vacuum): 3.2 min on 16 vCPUs (AMD EPYC).", "r²SCAN single point with band energies (27 atoms, 3×3×3 k-mesh, bands at 1 k-point): 28 s on 4 vCPUs (AMD EPYC).", "HSE06 single point with band energies (27 atoms, 3×3×3 k-mesh, bands at 3 k-points): 2.5 min on 16 vCPUs (AMD EPYC).", "Together these used 75 vCPU-hours.", "These runs were for 5 cuts of its faces together."]}}